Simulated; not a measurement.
{"formula": "CaMg4", "space_group": "Immm", "property": "plasma frequency and Fermi velocity", "method": {"name": "r²SCAN", "program": "The DFT code and BoltzTraP2 26.3.1", "known_error": "In our tests on 28 metals, its plasma frequencies missed the measured ones by 13% in the median and were mostly too high, most of all in the magnets Fe and FeSn, at 1.7 and 2.6 times the measured."}, "notes": ["BoltzTraP2 interpolated the bands from 6108 irreducible k-points. The sums over the Fermi surface are at 300 K, without spin–orbit coupling. The plasma frequency is Drude's, unscreened. All electrons are taken to have one mean free path λ, which isn't calculated. Correlations that make electrons heavier are left out."], "values": {"plasma_frequency_eV": 5.65, "rms_fermi_velocity_1e5_m_per_s": 7.51, "resistivity_times_mean_free_path_1e-16_ohm_m2": 12.5, "lowest_plasma_frequency_eV": 4.65, "highest_plasma_frequency_eV": 6.39, "resistivity_times_mean_free_path_along_best_axis_1e-16_ohm_m2": 10.7, "resistivity_times_mean_free_path_along_worst_axis_1e-16_ohm_m2": 16.9}, "structure": {"cell": {"a": 3.485, "b": 5.179, "c": 14.591}, "sites": [["Ca", "2a", 0, 0, 0], ["Mg", "4i", 0, 0, 0.3967], ["Mg", "4j", 0.5, 0, 0.2167]], "relaxed_in": "r²SCAN", "starting_structure": "a calculated one from the Alexandria database"}, "ground_state": {"method": "r²SCAN", "program": "dft", "energy_above_hull_meV_per_atom": 64, "magnetic_order": "none"}, "notes_on_the_results": {"notes": ["The plasma frequency is 6.39 eV along a, 5.77 along b and 4.65 along c, with a root mean square of 5.65. On their own k-mesh, these sums have 0.57 states per eV and atom at the Fermi level.", "The resistivity times λ is 10.7 × 10⁻¹⁶ Ω m² along a, 11.3 along b and 16.9 along c, with a harmonic mean of 12.5."]}, "run_times": {"this_property": ["r²SCAN single point with band energies (5 atoms, 384 k-points, bands at 103 k-points): 13 s on 4 vCPUs (AMD EPYC).", "r²SCAN single point with band energies, 9 runs (5 atoms, 384 k-points): from 6 s (bands at 312 k-points) to 18 s (bands at 3,054 k-points) on 16 vCPUs (AMD EPYC), summing to 98 s.", "BoltzTraP2, band interpolation and Boltzmann transport, 4 runs (5 atoms, 5 bands): from 13 s (103 irreducible k-points) to 37 s (2,186 irreducible k-points) on 4 vCPUs (AMD EPYC), summing to 81 s.", "BoltzTraP2, band interpolation and Boltzmann transport (5 atoms, 5 bands, 6,108 irreducible k-points): 2.0 min on 32 vCPUs (AMD EPYC).", "Together these used 95 vCPU-minutes."]}}